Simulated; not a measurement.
{"formula": "K2HoWO4(PO4)", "space_group": "Ibca", "property": "electric field gradients and quadrupole couplings", "method": {"name": "r²SCAN", "program": "our DFT code", "known_error": "In our tests on 74 crystals, 83 quadrupole couplings of various elements lay typically 10% from the measured ones, and within 25% four times in five, though small ones can be far off."}, "notes": ["The gradients are for atoms at rest. Vzz is the tensor's principal value of largest size. A coupling is the size of eQVzz/h, for the isotope's tabulated quadrupole moment Q (Stone, IAEA, INDC(NDS)-0833, 2021). A site's number counts its element's sites in the structure's order.", "Spin–orbit coupling is left out, which can move the gradients at and beside W. In our tests it moved some heavy elements' by next to nothing, and Bi's in Bi₂Se₃ by over half.", "We haven't compared a gradient at W with measurement, so the known error doesn't cover it.", "Any hyperfine field from the 4f moments of Ho is left out.", "The remaining notes are on the crystal's structure and ground state.", "Ho is calculated as trivalent, with its 4f electrons held in the core, so their moment and levels are left out. Its PAW file is pslibrary's, regenerated with an added f projector that was set by agreement with VASP.", "The gap in r²SCAN is usually too narrow, but the 4f levels that are left out, above all Pr's and Tb's, can really lie inside a wide gap, and make the real one narrower still.", "The ground state's values with spin–orbit coupling are our DFT code's without it, plus the changes that VASP finds in r²SCAN, since our DFT code can't add it with our PAW files that hold 4f electrons in the core."], "caution": "Some of these results are doubtful; see the notes after them.", "values": {"sites": {"K": {"Vzz_1e21_V_per_m2": -2.55, "asymmetry": 0.31, "Vzz_axis": "towards a neighbouring O", "isotope": "39K", "quadrupole_coupling_size_MHz": 3.71, "highest_NQR_line_MHz": 1.89}, "Ho": {"Vzz_1e21_V_per_m2": null}, "W": {"Vzz_1e21_V_per_m2": 8.02, "asymmetry": 0.76}, "P": {"Vzz_1e21_V_per_m2": 1.84, "asymmetry": 0.11}, "O1": {"Vzz_1e21_V_per_m2": 1.0, "asymmetry": 0.99, "isotope": "17O", "quadrupole_coupling_size_MHz": 0.621, "highest_NQR_line_MHz": 0.164}, "O2": {"Vzz_1e21_V_per_m2": 8.04, "asymmetry": 0.09, "isotope": "17O", "quadrupole_coupling_size_MHz": 4.98, "highest_NQR_line_MHz": 1.49}, "O3": {"Vzz_1e21_V_per_m2": -2.34, "asymmetry": 0.87, "isotope": "17O", "quadrupole_coupling_size_MHz": 1.45, "highest_NQR_line_MHz": 0.391}, "O4": {"Vzz_1e21_V_per_m2": 7.4, "asymmetry": 0.21, "isotope": "17O", "quadrupole_coupling_size_MHz": 4.58, "highest_NQR_line_MHz": 1.36}}}, "structure": {"cell": {"a": 6.86, "b": 12.085, "c": 19.728}, "sites": [["K", "16f", 0.0299, 0.0803, 0.1563], ["Ho", "8d", 0.25, 0.324, 0], ["W", "8e", 0, 0.25, 0.3361], ["P", "8d", 0.25, 0.0691, 0], ["O", "16f", 0.0538, 0.1337, 0.7851], ["O", "16f", 0.076, 0.1502, 0.007], ["O", "16f", 0.2119, 0.2222, 0.3868], ["O", "16f", 0.2337, 0.0072, 0.5616]], "relaxed_in": "r²SCAN", "starting_structure": "a measured one from the Crystallography Open Database"}, "ground_state": {"method": "r²SCAN", "program": "our DFT code", "energy_above_hull_meV_per_atom": 0, "magnetic_order_without_4f_moments": "none"}, "notes_on_the_results": {"notes": ["In 10²¹ V/m², Vzz comes out as −5.7 (asymmetry 0.68) at Ho. That isn't given as a value, since the 4f electrons are frozen as a round shell, which leaves out their own gradient.", "Where the asymmetry is near 1, Vzz's sign and axis say little."]}, "run_times": {"this_property": ["Our DFT code, r²SCAN single point with electric field gradients (52 atoms, 48 k-points): 30 s on 16 vCPUs (AMD EPYC)."]}}